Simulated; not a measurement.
{"formula": "NbWMoCr", "space_group": "F-43m", "property": "plasma frequency and Fermi velocity", "method": {"name": "r²SCAN", "program": "The DFT code and BoltzTraP2 26.3.1", "known_error": "In our tests on 28 metals, its plasma frequencies missed the measured ones by 13% in the median and were mostly too high, most of all in the magnets Fe and FeSn, at 1.7 and 2.6 times the measured."}, "notes": ["BoltzTraP2 interpolated the bands from 752 irreducible k-points. The sums over the Fermi surface are at 300 K, without spin–orbit coupling. The plasma frequency is Drude's, unscreened. All electrons are taken to have one mean free path λ, which isn't calculated. Correlations that make electrons heavier are left out.", "These are the figures of the magnetic order that is given, and can change much with that order.", "The remaining notes are on the crystal's structure and ground state.", "r²SCAN puts the magnetic metals Cr, Fe and Co too low in energy beside many of their compounds, so one that has been made can seem unstable, most of all where that element is among its competing phases."], "caution": "The crystal's structure or ground state is in some doubt; see the notes after the results.", "structure": {"cell": {"a": 6.241}, "sites": [["Nb", "4a", 0, 0, 0], ["W", "4b", 0.5, 0.5, 0.5], ["Mo", "4c", 0.25, 0.25, 0.25], ["Cr", "4d", 0.75, 0.75, 0.75]], "relaxed_in": "r²SCAN", "starting_structure": "a calculated one from the Alexandria database"}, "values": {"plasma_frequency_eV": 6.52, "rms_fermi_velocity_1e5_m_per_s": 6.53, "resistivity_times_mean_free_path_1e-16_ohm_m2": 8.03, "spin_polarisation_of_current_percent": -3}, "ground_state": {"method": "r²SCAN", "program": "dft", "energy_above_hull_meV_per_atom": 130, "magnetic_order": "ferromagnetic", "kind_of_order_is_decided_in_this_method": false}, "notes_on_the_results": {"notes": ["The mean plasma frequency is 4.54 eV for the majority spin and 4.68 eV for the minority spin, which add in squares. In these sums the two spins have 0.30 and 0.28 states per eV and atom, with root-mean-square velocities of 6.32 and 6.73 × 10⁵ m/s. With one relaxation time, the current's spin polarisation is 3%, in favour of the minority spin.", "The remaining notes are on the crystal's structure and ground state.", "The magnetic order is undecided, since the lowest states are too close to rank with confidence. DFT often gives a metal weak moments that the real one lacks, so this one's may not be real."]}, "run_times": {"this_property": ["r²SCAN single point with band energies, 6 runs (4 atoms, 15×15×15 k-mesh, spin-polarised): from 23 s (bands at 56 k-points) to 54 s (bands at 320 k-points) on 4 vCPUs (AMD EPYC), summing to 3.6 min.", "r²SCAN single point with band energies (4 atoms, 15×15×15 k-mesh, bands at 752 k-points, spin-polarised): 18 s on 16 vCPUs (AMD EPYC).", "BoltzTraP2, band interpolation and Boltzmann transport, 4 runs (4 atoms, 10 bands): from 18 s (56 irreducible k-points) to 26 s (752 irreducible k-points) on 4 vCPUs (Intel Xeon), summing to 82 s.", "Together these used 25 vCPU-minutes."]}}